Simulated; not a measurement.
{"formula": "NaCu2TaSe4", "space_group": "P-42m", "property": "orbital make-up of the electronic states", "method": {"name": "r²SCAN+rVV10, with Löwdin's projections of the states", "program": "our DFT code", "known_error": "In our tests on 61 crystals, our DFT code and VASP agreed within 0.05 eV on a centre and 1 point on a share nine times in ten, but another choice of orbitals often changes a share by 10 to 60% of itself, and typically moves a centre by 0.1 eV, or by 0.3 for an early metal's d and 0.7 for a metal's p."}, "notes": ["Our DFT code projects the states on free atoms' orbitals, made orthogonal by Löwdin's method, and our own script averages over energy, so counts and shares are approximate.", "A shell's centre is the mean energy of the middle 80% of its filled states, over all its element's atoms, and its marks are the means around their 10% and 90% points. Its count includes its share of the bonds, so a formally empty shell has one too.", "Energies are from the valence-band top, and states are counted down to −12 eV, or −17 for Ta 5d and Se 4p. A shell may have gaps between its marks, so its centre is a mean and needn't be a level. Weight in a distant band can pull a mark far out, and the centre too.", "The shares of the highest filled and the lowest empty state are means over any states that are degenerate with them. Those within 0.3 eV can differ, since a flatter band nearby can outweigh that state.", "The rest of the states lies in shells that aren't named, such as most elements' outer s, or in no orbital, as between the atoms. Most metals' empty p shells aren't projected on, so their neighbours' counts and shares take in part of that weight.", "These states are calculated without spin–orbit coupling, which would split Se 4p and Ta 5d.", "The remaining notes are on the crystal's structure and ground state.", "r²SCAN+rVV10 puts Cu's and Ag's filled d levels too high, so such a compound's gap is typically 0.6 to 1.1 eV too narrow, and can close."], "values": {"filled_shells": {"Cu 3d": {"electrons_per_atom": 9.7, "centre_eV": -2.12, "lower_mark_eV": -3.6, "upper_mark_eV": -0.8}, "Ta 5d": {"electrons_per_atom": 3.9, "centre_eV": null, "lower_mark_eV": null, "upper_mark_eV": -1.2}, "Se 4p": {"electrons_per_atom": 4.6, "centre_eV": -2.89, "lower_mark_eV": -4.6, "upper_mark_eV": -0.7}}, "shares_within_0.3_eV_of_the_valence_band_top_percent": {"Se 4p": 58, "Cu 3d": 37, "Ta 5d": 1, "the rest": 3}, "shares_within_0.3_eV_of_the_conduction_band_bottom_percent": {"Ta 5d": 50, "Se 4p": 23, "Cu 3d": 5, "the rest": 22}, "shares_of_the_highest_filled_state_percent": {"Se 4p": 63, "Cu 3d": 35, "the rest": 2}, "shares_of_the_lowest_empty_state_percent": {"Ta 5d": 48, "Se 4p": 22, "Cu 3d": 5, "the rest": 25}}, "structure": {"cell": {"a": 5.631, "c": 6.999}, "sites": [["Na", "1a", 0, 0, 0], ["Cu", "2f", 0.5, 0, 0.5], ["Ta", "1c", 0, 0, 0.5], ["Se", "4n", 0.2507, 0.2507, 0.3011]], "relaxed_in": "r²SCAN+rVV10", "starting_structure": "a calculated one from the Open Quantum Materials Database"}, "ground_state": {"method": "r²SCAN+rVV10", "program": "our DFT code", "energy_above_hull_meV_per_atom": 42, "magnetic_order": "none"}, "notes_on_the_results": {"notes": ["Part of Ta 5d lies far down, among the s bands, which pull its lower mark down to −8.2 eV, and can pull its centre too, which comes out at −3.07 eV, so neither is given as a value."]}, "run_times": {"this_property": ["Our DFT code, r²SCAN+rVV10 single point with density of states (8 atoms, 100 k-points, 800-point k-mesh for the density of states): 20 s on 16 vCPUs (Intel Xeon)."]}}